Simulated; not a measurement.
{"formula": "Pt5PbSi", "space_group": "P4/mmm", "property": "electric field gradients and quadrupole couplings", "method": {"name": "r²SCAN", "program": "dft", "known_error": "These runs use's own PAW data, which differ from the ground state's."}, "notes": ["The gradients are for atoms at rest. Vzz is the tensor's principal value of largest size. A site's number counts its element's sites in the structure's order.", "Spin–orbit coupling is left out, which can move the gradients at and beside Pt and Pb. In our tests it moved some heavy elements' by next to nothing, and Bi's in Bi₂Se₃ by over half."], "caution": "Some of these results are doubtful; see the notes after them.", "structure": {"cell": {"a": 3.994, "c": 7.219}, "sites": [["Pt", "1a", 0, 0, 0], ["Pt", "4i", 0, 0.5, 0.3033], ["Pb", "1c", 0.5, 0.5, 0], ["Si", "1b", 0, 0, 0.5]], "relaxed_in": "r²SCAN", "starting_structure": "a calculated one from the Materials Project"}, "values": {"sites": {"Pt1": {"Vzz_1e21_V_per_m2": -12.6, "asymmetry": 0.0, "Vzz_axis": "along c"}, "Pt2": {"Vzz_1e21_V_per_m2": -9.81, "asymmetry": 0.09, "Vzz_axis": "at right angles to c"}, "Pb": {"Vzz_1e21_V_per_m2": 13.3, "asymmetry": 0.0}, "Si": {"Vzz_1e21_V_per_m2": 0.39, "asymmetry": 0.0}}}, "ground_state": {"method": "r²SCAN", "program": "dft", "energy_above_hull_meV_per_atom": 16, "magnetic_order": "none"}, "notes_on_the_results": {"notes": ["By Löwdin's projections in the DFT code, Pt1's d orbitals hold 9.15 electrons, and dxy + dx²−y² − (dxz + dyz)/2 − dz² is +0.01, with z along the axis of Vzz; Pt2's d orbitals hold 9.06 electrons, and dxy + dx²−y² − (dxz + dyz)/2 − dz² is +0.11, with z along the axis of Vzz. These counts move charge from anions to cations, so they compare only between sites with like neighbours, and to about 0.03 electron. A positive imbalance makes Vzz more positive, but uneven p orbitals, which aren't counted, often outweigh it.", "The gradient at Pt1 and Pt2 is what is left of large parts that cancel.", "At Pb and Si, a coarser mesh of k-points may change the gradient by up to a quarter, or by 0.04 × 10²¹ V/m² where it is small.", "We haven't compared a gradient at Pt1, Pt2 and Pb with measurement, so the known error doesn't cover it."]}, "run_times": {"this_property": ["r²SCAN single point with electric field gradients (7 atoms, 3,388 k-points): 68 s on 4 vCPUs (Intel Xeon).", "r²SCAN single point with electric field gradients on a coarser k-mesh as a check (7 atoms, 1,536 k-points): 43 s on 4 vCPUs (Intel Xeon).", "r²SCAN single point (7 atoms, 810 k-points): 14 s on 4 vCPUs (AMD EPYC).", "Together these used 8.3 vCPU-minutes."]}}